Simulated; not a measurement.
{"formula": "Fe7C3", "space_group": "Pnma", "property": "the elastic constants, and the bulk, shear and Young's moduli", "method": {"name": "small strains, starting from the crystal as relaxed in AM05", "program": "VASP 6.6.1", "run_in": "AM05", "as_run": ["VASP strained the relaxed crystal, in AM05."], "in_general": "The cell is strained slightly along each independent direction, its atoms are relaxed, and the elastic constants are read from the stresses, in the ground state's own method and magnetic order. The moduli are Hill's means for a dense polycrystal at 0 K. They say how a perfect crystal gives at first, and nothing of when it yields or breaks. Our DFT code, VASP or ABINIT gives the forces and stresses, and our own scripts fit the constants to them. Outside our DFT code they also relax the atoms, and they correct VASP's stress for its cutoff."}, "notes": ["VASP strained the relaxed crystal, in AM05."], "caution": "Some of these results are doubtful; see the notes after them.", "structure": {"cell": {"a": 4.435, "b": 6.741, "c": 11.549}, "sites": [["Fe", "4c", 0.0765, 0.25, 0.1273], ["Fe", "4c", 0.2715, 0.25, 0.9121], ["Fe", "4c", 0.2914, 0.25, 0.6998], ["Fe", "8d", 0.0596, 0.0638, 0.3087], ["Fe", "8d", 0.2494, 0.5654, 0.0159], ["C", "4c", 0.4688, 0.25, 0.0612], ["C", "8d", 0.0408, 0.0275, 0.8527]], "relaxed_in": "AM05", "starting_structure": "a calculated one from the Materials Project"}, "values": {"bulk_modulus_in_GPa": 265, "shear_modulus_in_GPa": 110, "Young's_modulus_in_GPa": 290}, "notes_on_the_results": {"notes": ["Elastic constants in GPa (atoms relaxed under strains of about 2%, x along a and y in the plane of a and b): C₁₁ = 389, C₁₂ = 178, C₁₃ = 191, C₂₂ = 453, C₂₃ = 176, C₃₃ = 456, C₄₄ = 133, C₅₅ = 114, C₆₆ = 69.5.", "A polycrystal, by Hill's mean: bulk modulus 265 GPa, shear modulus 110 GPa, Young's modulus 290 GPa, Poisson's ratio 0.32.", "The constants are rough, as the moments change abruptly under strain.", "A strain moves atoms by up to 0.07 Å, so a constant may depend on the strain's size."], "on_the_method": {"caveats": ["The constants are rough, as the moments change abruptly under strain."]}}, "run_times": {"this_calculation": ["The learned potential PET-OMat, finite-difference Hessian to precondition DFT's relaxation, 7 runs (40 atoms): 12 to 18 s each on 4 vCPUs (AMD EPYC), summing to 1.8 min.", "VASP, AM05 relaxation in a fixed cell for the elastic constants, 7 runs (40 atoms, 308 k-points, spin-polarised): from 4.0 h (4 steps) to 19 h (7 steps) on 32 vCPUs, summing to 74 h.", "VASP, AM05 single point for the elastic constants (40 atoms, 308 k-points, spin-polarised): 1.7 h on 32 vCPUs (AMD EPYC).", "Together these used 2429 vCPU-hours."]}}